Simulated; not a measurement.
{"formula": "Y2ScZn3", "space_group": "P4/mmm", "property": "electric field gradients and quadrupole couplings", "method": {"name": "r²SCAN", "program": "dft", "known_error": "In our tests on 74 crystals, 83 quadrupole couplings of various elements lay typically 10% from the measured ones, and within 25% four times in five, though small ones can be far off."}, "notes": ["The gradients are for atoms at rest. Vzz is the tensor's principal value of largest size. A coupling is the size of eQVzz/h, for the isotope's tabulated quadrupole moment Q (Stone, IAEA, INDC(NDS)-0833, 2021). A site's number counts its element's sites in the structure's order."], "caution": "Some of these results are doubtful; see the notes after them.", "structure": {"cell": {"a": 3.483, "c": 10.489}, "sites": [["Y", "2g", 0, 0, 0.3261], ["Sc", "1a", 0, 0, 0], ["Zn", "1d", 0.5, 0.5, 0.5], ["Zn", "2h", 0.5, 0.5, 0.145]], "relaxed_in": "r²SCAN", "starting_structure": "a calculated one from the Alexandria database"}, "values": {"sites": {"Y": {"Vzz_1e21_V_per_m2": -1.73, "asymmetry": 0.0}, "Sc": {"Vzz_1e21_V_per_m2": 0.92, "asymmetry": 0.0, "Vzz_axis": "along c", "isotope": "45Sc", "quadrupole_coupling_size_MHz": 4.92, "highest_NQR_line_MHz": 1.05}, "Zn1": {"Vzz_1e21_V_per_m2": -0.49, "asymmetry": 0.0, "isotope": "67Zn", "quadrupole_coupling_size_MHz": 1.45, "highest_NQR_line_MHz": 0.436}, "Zn2": {"Vzz_1e21_V_per_m2": -0.48, "asymmetry": 0.0, "isotope": "67Zn", "quadrupole_coupling_size_MHz": 1.43, "highest_NQR_line_MHz": 0.428}}}, "ground_state": {"method": "r²SCAN", "program": "dft", "energy_above_hull_meV_per_atom": 9, "magnetic_order": "none"}, "notes_on_the_results": {"notes": ["At Y, Zn1 and Zn2, a coarser mesh of k-points may change the gradient by up to a quarter, or by 0.04 × 10²¹ V/m² where it is small."]}, "run_times": {"this_property": ["r²SCAN single point with electric field gradients (6 atoms, 3,240 k-points): 12 s on 16 vCPUs (AMD EPYC).", "r²SCAN single point with electric field gradients (6 atoms, 1,452 k-points): 18 s on 4 vCPUs (AMD EPYC).", "Together these used 4.4 vCPU-minutes."]}}